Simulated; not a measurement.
{"material": "amorphous SiO₂/largely crystalline HfO₂ with an oxide layer of U", "family": "dipole layers between amorphous silica and largely crystalline hafnia", "design": {"dopant": "U", "codopant": null, "share": 50}, "added_cations_1e14_per_cm2": {"U": 7.26}, "method": "Learned potentials made this structure. NEP89 quenched the two films, and PET-MAD relaxed them, and then, with every mass set to 25 u, melted the middle of the stack at 5000 K, held it at 3200 K for 4.5 ps, cooled it to 1400 K in 9 ps and then to 100 K, and relaxed it. r²SCAN at 500 eV (PAW, Γ point, dipole correction) then relaxed it for up to 12 steps, towards 0.12 eV/Å. Atoms tagged 0 stayed where the potentials put them, and those tagged 2 moved as one body. The undoped stacks' and crystalline oxides' values were calculated beforehand in the DFT code, with the same PAW files. A threshold shift is the vacuum step of a blank, which is the same stack with a layer of HfO₂, less this stack's.", "check_against_measurements": "This method missed its check: for six elements, differences between mean shifts were 0.32 V off, where 0.25 was allowed and predicting no change gives 0.44. That supports a large change's direction, and not its size. The other quantities are unchecked. No measured shift was compared for U.", "limits": "There is no silicon channel, gate metal or fixed charge, and the layer was put at the interface by hand. The potentials have no explicit long-range electrostatics. PET-MAD's energies favour large dipoles more than r²SCAN's do, so it probably exaggerates differences between layers. The slab's free faces can set its gap. The melt's height is fixed by an assumed volume for each oxide, which the added thickness mostly repeats.", "note": "This is one small glass. Its step scatters from glass to glass by 0.6 to 1.2 V, depending on the layer, so only the mean of many is a prediction. A state's shares are as the DFT code divides it among the atoms, and another division would give other shares.", "zero_of_the_shifts": "The blank only adds HfO₂ to HfO₂, which should shift nothing, yet its vacuum step lies 0.26 ± 0.05 V from that of the stack with no layer, for an unknown cause. So the zero of these shifts is unsure by about that much, and those from the blank were mostly more negative than the measured ones.", "threshold_shift_of_all_cells_V": {"mean": -0.264, "standard_error": 0.067, "cells": 119, "mean_from_the_stack_with_no_layer": -0.005}, "r2SCAN": {"vacuum_step_hafnia_less_silica_eV": -0.7, "slab_gap_eV": 0.445, "highest_filled_state_shares": {"Si": 0.0, "O": 0.95, "Hf": 0.04, "U": 0.0}, "lowest_empty_state_shares": {"Si": 0.0, "O": 0.08, "Hf": 0.0, "U": 0.91}, "threshold_shift_V": -1.212, "largest_force_left_eV_per_angstrom": 0.113, "dopants": {"U": {"effective_coordination_number": 4.24, "oxygen_bond_angstrom": 1.994, "share_of_its_oxygens_on_Si": 0.23, "share_of_its_oxygens_on_Hf": 0.57}}, "Si_O_Si_bridges": 41, "oxygens_on_one_Si": 14, "O_O_bonds": 0}, "structure_from_the_learned_potentials": {"cell_angstrom": [10.5, 10.5, 31.0], "elements": "Si Si O O O O Si Si O Si Si Si O O Si O O O O O Si Si Si O Si Si O O Si Si O Si O O O O O Si Si O O O O O O O O O O O Si O Si O O O Si O O O Si O O O O O O O O Si Si O O O O O O O O Hf Hf O Hf Hf O O Hf O O Hf Hf O O O Hf O O O O O O O Hf O O Hf Hf Hf Hf O O Hf Hf O O O Hf Hf O O O O O O Hf O O Hf Hf O O O O Hf O O Hf O O O Hf O Hf O O O O U O O O O O U U O O O U O O U O U O O U U O O O O O O O O", "tags": "01010001011101111101010101100000111011110001101110110101101000011001101012222211222222211221121212121111111222211221222111212212121221111122111111111111111111111111111111111111", "positions_angstrom": [[0.085, 1.847, 6.484], [0.882, 7.856, 9.319], [5.733, 1.923, 9.147], [8.441, 5.284, 10.142], [9.48, 2.924, 5.853], [9.494, 8.159, 6.424], [8.336, 3.964, 6.48], [1.88, 0.452, 13.658], [6.788, 7.422, 6.194], [3.36, 4.161, 11.293], [3.998, 2.378, 13.592], [6.821, 1.774, 10.413], [6.843, 3.628, 5.905], [1.783, 7.003, 12.707], [4.95, 6.745, 10.871], [1.925, 4.298, 11.989], [3.014, 1.308, 12.862], [2.368, 9.777, 17.652], [8.656, 5.58, 6.375], [9.893, 9.638, 18.36], [0.212, 9.227, 6.775], [10.031, 5.228, 10.273], [4.4, 2.756, 8.752], [2.02, 5.067, 17.411], [8.275, 7.118, 6.856], [7.694, 6.669, 9.914], [6.521, 0.419, 11.216], [4.267, 8.167, 5.413], [3.259, 9.254, 6.163], [3.869, 7.798, 8.531], [1.657, 8.867, 6.052], [5.261, 3.991, 6.166], [5.645, 1.942, 13.693], [10.29, 3.687, 9.892], [5.591, 5.826, 21.759], [4.216, 2.88, 5.541], [6.179, 6.171, 10.013], [8.45, 7.46, 12.718], [3.437, 4.7, 18.066], [3.495, 3.211, 10.001], [1.594, 2.156, 5.935], [10.28, 0.24, 6.288], [2.362, 7.375, 8.959], [4.562, 8.046, 9.975], [6.492, 10.109, 15.662], [8.092, 7.309, 8.476], [8.334, 1.761, 9.784], [6.822, 2.992, 11.571], [3.803, 5.622, 10.808], [3.715, 9.208, 7.733], [6.714, 3.153, 13.187], [9.907, 8.103, 13.043], [5.203, 6.975, 6.092], [3.443, 2.646, 15.053], [8.313, 3.641, 8.06], [5.29, 7.02, 12.408], [0.851, 8.285, 12.356], [0.012, 2.103, 8.086], [0.103, 6.405, 9.273], [4.516, 6.73, 7.532], [3.172, 1.799, 6.212], [5.078, 5.465, 5.466], [3.427, 1.845, 7.823], [10.37, 5.604, 11.797], [6.173, 4.49, 13.985], [3.462, 0.288, 5.656], [4.916, 3.97, 7.778], [0.511, 1.403, 13.883], [4.266, 3.534, 12.479], [9.313, 2.744, 8.954], [1.15, 5.485, 12.8], [0.502, 9.185, 8.394], [7.307, 6.862, 19.561], [4.335, 4.452, 23.774], [1.858, 2.696, 25.532], [4.667, 6.201, 25.586], [9.917, 2.694, 25.587], [1.858, 6.199, 25.533], [6.402, 4.085, 19.414], [2.946, 8.116, 21.052], [3.224, 9.698, 24.059], [7.107, 9.7, 25.531], [5.812, 7.947, 25.161], [0.561, 4.444, 25.162], [4.335, 0.949, 23.775], [1.807, 7.949, 23.574], [0.56, 7.945, 25.161], [4.526, 0.587, 16.875], [1.44, 9.691, 20.4], [0.563, 0.945, 25.162], [8.475, 9.697, 24.059], [7.757, 8.215, 17.201], [4.463, 5.885, 17.521], [9.587, 0.946, 23.774], [9.76, 8.22, 16.76], [7.057, 7.945, 23.574], [1.346, 2.76, 20.138], [1.858, 9.697, 25.532], [6.442, 6.734, 15.446], [7.109, 6.2, 25.534], [5.506, 2.745, 21.434], [3.788, 7.921, 15.498], [6.769, 4.223, 21.51], [8.886, 1.677, 19.232], [2.954, 2.702, 21.972], [6.525, 7.426, 21.457], [9.845, 2.884, 20.487], [3.224, 6.201, 24.06], [5.81, 0.948, 25.162], [4.666, 9.698, 25.586], [7.105, 2.697, 25.531], [4.856, 2.635, 19.592], [2.147, 4.47, 21.312], [9.918, 6.195, 25.584], [1.807, 4.448, 23.576], [7.424, 8.414, 13.518], [8.474, 2.695, 24.06], [8.474, 6.196, 24.059], [4.664, 2.701, 25.587], [9.912, 8.016, 20.548], [6.235, 1.738, 18.42], [10.453, 1.031, 21.306], [9.585, 4.444, 23.775], [8.439, 3.032, 21.884], [3.224, 2.7, 24.059], [7.057, 0.947, 23.575], [5.247, 8.37, 17.783], [5.809, 4.449, 25.163], [8.066, 5.033, 15.019], [7.054, 4.449, 23.576], [1.03, 1.89, 16.694], [1.807, 0.95, 23.574], [9.585, 7.947, 23.772], [6.473, 6.684, 17.746], [9.278, 6.573, 15.626], [2.835, 6.279, 21.871], [9.389, 6.192, 20.001], [9.975, 6.61, 18.101], [4.336, 7.95, 23.773], [9.917, 9.695, 25.586], [7.711, 3.165, 18.109], [0.776, 5.117, 14.317], [0.42, 5.456, 16.253], [7.128, 9.893, 19.264], [0.269, 4.964, 20.921], [8.082, 1.649, 16.566], [3.492, 1.13, 19.634], [6.491, 10.239, 13.282], [8.162, 0.575, 13.608], [1.514, 9.653, 12.834], [3.493, 4.516, 19.711], [8.206, 5.977, 13.256], [7.182, 4.837, 16.943], [6.64, 10.146, 17.496], [3.071, 7.965, 17.295], [4.823, 9.594, 13.286], [9.732, 10.12, 15.738], [8.358, 9.732, 21.786], [2.83, 1.312, 16.763], [3.912, 3.195, 17.702], [2.395, 0.057, 15.114], [9.37, 9.93, 20.176], [4.857, 8.209, 20.733], [4.915, 6.335, 14.391], [1.146, 7.496, 16.318], [0.698, 8.464, 10.776], [9.522, 1.537, 15.238], [2.089, 0.936, 21.14], [8.982, 4.261, 19.224], [3.272, 9.887, 21.998], [8.116, 7.675, 11.116], [2.57, 7.497, 19.139], [8.224, 6.082, 21.812], [3.376, 5.509, 14.06], [8.158, 3.126, 13.985], [9.552, 3.9, 16.078]]}, "structure_after_r2SCAN": {"cell_angstrom": [10.5, 10.5, 31.0], "elements": "Si Si O O O O Si Si O Si Si Si O O Si O O O O O Si Si Si O Si Si O O Si Si O Si O O O O O Si Si O O O O O O O O O O O Si O Si O O O Si O O O Si O O O O O O O O Si Si O O O O O O O O Hf Hf O Hf Hf O O Hf O O Hf Hf O O O Hf O O O O O O O Hf O O Hf Hf Hf Hf O O Hf Hf O O O Hf Hf O O O O O O Hf O O Hf Hf O O O O Hf O O Hf O O O Hf O Hf O O O O U O O O O O U U O O O U O O U O U O O U U O O O O O O O O", "tags": "01010001011101111101010101100000111011110001101110110101101000011001101012222211222222211221121212121111111222211221222111212212121221111122111111111111111111111111111111111111", "positions_angstrom": [[0.085, 1.847, 6.484], [0.898, 7.875, 9.321], [5.733, 1.923, 9.147], [8.446, 5.323, 10.177], [9.48, 2.924, 5.853], [9.494, 8.159, 6.424], [8.336, 3.964, 6.48], [2.049, 0.514, 13.587], [6.788, 7.422, 6.194], [3.397, 4.211, 11.282], [4.13, 2.465, 13.532], [6.842, 1.809, 10.381], [6.843, 3.628, 5.905], [1.846, 6.986, 12.76], [4.925, 6.818, 10.923], [1.998, 4.302, 12.064], [3.189, 1.365, 12.793], [2.441, 9.969, 17.572], [8.656, 5.58, 6.375], [9.923, 9.88, 18.149], [0.212, 9.227, 6.775], [10.038, 5.248, 10.259], [4.4, 2.756, 8.752], [2.124, 5.277, 17.37], [8.275, 7.118, 6.856], [7.733, 6.726, 9.937], [6.537, 0.478, 11.221], [4.267, 8.167, 5.413], [3.259, 9.254, 6.163], [3.869, 7.798, 8.531], [1.657, 8.867, 6.052], [5.261, 3.991, 6.166], [5.778, 2.068, 13.676], [10.277, 3.7, 9.895], [5.835, 6.156, 21.606], [4.216, 2.88, 5.541], [6.222, 6.268, 10.169], [8.566, 7.6, 12.644], [3.587, 4.925, 17.924], [3.518, 3.229, 10.016], [1.594, 2.156, 5.935], [10.28, 0.24, 6.288], [2.362, 7.375, 8.959], [4.548, 8.082, 9.98], [6.572, 10.341, 15.61], [8.092, 7.309, 8.476], [8.35, 1.74, 9.768], [6.9, 3.049, 11.523], [3.798, 5.674, 10.781], [3.715, 9.208, 7.733], [6.843, 3.275, 13.128], [10.026, 8.202, 13.03], [5.203, 6.975, 6.092], [3.559, 2.73, 14.989], [8.313, 3.641, 8.06], [5.156, 7.069, 12.496], [0.99, 8.313, 12.365], [0.012, 2.103, 8.086], [0.095, 6.44, 9.277], [4.516, 6.73, 7.532], [3.172, 1.799, 6.212], [5.078, 5.465, 5.466], [3.427, 1.845, 7.823], [10.436, 5.615, 11.771], [6.281, 4.602, 13.935], [3.462, 0.288, 5.656], [4.916, 3.97, 7.778], [0.67, 1.481, 13.712], [4.373, 3.649, 12.452], [9.313, 2.744, 8.954], [1.168, 5.486, 12.815], [0.502, 9.185, 8.394], [7.495, 7.164, 19.431], [4.592, 4.787, 23.618], [2.115, 3.032, 25.376], [4.924, 6.536, 25.43], [10.174, 3.029, 25.43], [2.116, 6.534, 25.376], [6.62, 4.372, 19.23], [3.138, 8.431, 20.929], [3.481, 10.033, 23.903], [7.364, 10.035, 25.374], [6.069, 8.282, 25.004], [0.818, 4.779, 25.005], [4.592, 1.284, 23.619], [2.064, 8.284, 23.417], [0.817, 8.28, 25.004], [4.622, 0.775, 16.865], [1.628, 10.051, 20.229], [0.82, 1.28, 25.005], [8.732, 10.032, 23.902], [7.86, 8.447, 17.042], [4.568, 6.113, 17.273], [9.844, 1.281, 23.618], [9.888, 8.417, 16.606], [7.314, 8.28, 23.417], [1.565, 3.072, 20.028], [2.115, 10.032, 25.376], [6.52, 6.929, 15.284], [7.366, 6.535, 25.377], [5.741, 3.05, 21.263], [3.868, 8.051, 15.389], [6.981, 4.536, 21.363], [9.136, 1.988, 19.058], [3.211, 3.022, 21.809], [6.734, 7.778, 21.332], [10.057, 3.224, 20.336], [3.481, 6.536, 23.903], [6.067, 1.283, 25.005], [4.923, 10.033, 25.429], [7.362, 3.032, 25.374], [5.1, 2.923, 19.425], [2.377, 4.8, 21.19], [10.175, 6.53, 25.427], [2.064, 4.783, 23.42], [7.541, 8.572, 13.423], [8.731, 3.03, 23.904], [8.732, 6.531, 23.902], [4.921, 3.036, 25.431], [10.169, 8.345, 20.356], [6.481, 2.003, 18.229], [10.63, 1.347, 21.146], [9.842, 4.779, 23.619], [8.672, 3.367, 21.724], [3.482, 3.035, 23.902], [7.314, 1.282, 23.418], [5.37, 8.595, 17.69], [6.066, 4.784, 25.006], [8.174, 5.222, 14.919], [7.312, 4.784, 23.42], [1.124, 2.089, 16.534], [2.064, 1.285, 23.418], [9.843, 8.282, 23.615], [6.619, 6.932, 17.655], [9.375, 6.75, 15.529], [3.085, 6.591, 21.712], [9.586, 6.504, 19.908], [10.111, 6.849, 17.965], [4.593, 8.285, 23.616], [10.174, 10.03, 25.429], [7.985, 3.462, 17.907], [0.724, 5.113, 14.32], [0.477, 5.623, 16.27], [7.298, 10.139, 19.196], [0.496, 5.282, 20.766], [8.312, 1.738, 16.418], [3.665, 1.452, 19.446], [6.603, 10.38, 13.277], [8.317, 0.744, 13.551], [1.72, 9.65, 12.856], [3.723, 4.797, 19.56], [8.282, 6.118, 13.154], [7.244, 5.102, 16.8], [6.778, 10.386, 17.437], [3.181, 8.179, 17.181], [4.941, 9.73, 13.302], [9.937, 10.281, 15.538], [8.6, 9.979, 21.624], [2.933, 1.5, 16.724], [4.091, 3.44, 17.539], [2.549, 0.227, 15.077], [9.613, 10.263, 20.024], [5.037, 8.527, 20.614], [4.933, 6.332, 14.476], [1.266, 7.663, 16.197], [0.824, 8.487, 10.79], [9.698, 1.677, 15.07], [2.301, 1.27, 21.028], [9.16, 4.581, 19.098], [3.482, 10.232, 21.827], [8.26, 7.787, 11.048], [2.728, 7.742, 19.036], [8.458, 6.436, 21.664], [3.397, 5.473, 14.277], [8.302, 3.287, 13.916], [9.54, 4.084, 16.22]]}, "run_times": ["melt and quench of 2 cells with the learned potential PET-MAD, 64 runs (176 atoms): 2,322 to 5,152 s each on 4 vCPUs (AMD EPYC, Intel Xeon).", "r²SCAN relaxation, 127 runs (176 atoms): 468 to 9,899 s each on 16 vCPUs (AMD EPYC, Intel Xeon).", "HSE06 single point, 4 runs (176 atoms): 691 to 1,403 s each on 16 vCPUs (AMD EPYC, Intel Xeon)."]}